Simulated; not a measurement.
{"material": "amorphous Dy₁O₀.₉₁N₀.₃₉ on GaN", "family": "amorphous insulators on GaN and silicon carbide", "design": {"channel": "GaN", "host": "Dy", "guest": null, "share": 0.3, "nitrogen": 0.3}, "what": "one cell of amorphous Dy₁O₀.₉₁N₀.₃₉", "formula": "Dy43N17O39", "method": "Quenched from the melt with the learned potential PET-MAD, which also gave the vibrations, and relaxed with its cell in r²SCAN (our DFT code). The gap with vibrations is from one snapshot, so its difference from the gap at rest is noisy. A gap is at Γ. It passes over one filled level for every 20 anions, and up to as many empty ones that are spread over fewer than ten atoms. The optical permittivity is from r²SCAN in VASP.", "check_against_measurements": {"summary": "Barriers for holes were compared with 18 photoemission values from three groups, mostly of simple oxides on GaN. A change of insulator within one group's values was 0.63 eV off, against 1.03 eV for predicting no change, but among the metal oxides alone it was hardly better than predicting no change. Barriers for electrons failed the same check (1.6 eV off, no better than no change), and oxynitrides, the interface's own dipole and the other properties are unchecked.", "properties": {"barrier for holes": {"bar": "missed, with an error in a change of 0.63 eV, where 0.5 was allowed and predicting no change gives 1.03", "least_change_taken_as_resolved": "0.65 eV"}}, "failed": {"barrier for electrons": "an error in a change of 1.63 eV, against a bar of 0.50 and 1.60 for predicting no change"}}, "known_limit": "Against 12 measured cases on GaN and SiC, ten of this method's conduction edges were within about 0.8 eV, as often high as low. MgO's was about 3 eV too low, and that of an oxide of Al and Ti 1.5 eV too high. So a change in the barrier for electrons between insulators was no better than predicting none. Where our DFT code holds a lanthanide's 4f shell in the core, it uses pslibrary's PAW files with an added f projector. That projector was set by agreement with VASP, so a repeat in VASP isn't wholly independent.", "caveats": ["The learned potential treated Dy as Y. DFT has Dy with its 4f shell in the core, so the edges leave out any 4f levels.", "By our own rule, a cell is partly crystallised if its cations' strongest Bragg peak is over half a perfect crystal's. Glassy ones have 0.15 to 0.4 of it, and some lie between.", "The hybrid's gaps of these glasses can miss those of real films by about 2 eV either way. Silica's is 9.9 eV against a measured 8.9 (Afanas'ev and Stesmans, 2000), and MgO's barriers on GaN are 2.3 eV for holes and 0.1 for electrons, against a measured 1.2 and 2.8 (Supardan and colleagues, 2019)."], "quench_ps": 13.8, "partly_crystallised": false, "density_g_cm3": 7.944, "optical_permittivity_zz": 4.571, "gap_ev": {"r2scan": 2.202, "hse06": 2.944, "dielectric_dependent_pbe0": 3.435, "dielectric_dependent_pbe0_with_vibrations": 3.315}, "cations": {"Dy": {"anions_around": 5.465, "median_bond_angstrom": 2.282}}, "largest_force_left_ev_angstrom": 0.032, "structure_from_learned_potential": {"lattice_angstrom": [[11.831, 0.0, 0.0], [0.0, 11.831, 0.0], [0.0, 0.0, 11.831]], "sites_fractional": [["O", 0.7805, 0.2872, 0.0307], ["Dy", 0.394, 0.1613, 0.4945], ["Dy", 0.3435, 0.0084, 0.8402], ["O", 0.8253, 0.0901, 0.5697], ["N", 0.0575, 0.6059, 0.7672], ["Dy", 0.1964, 0.3207, 0.6646], ["O", 0.7073, 0.9942, 0.3761], ["Dy", 0.4058, 0.203, 0.1422], ["Dy", 0.2441, 0.7807, 0.1247], ["N", 0.2962, 0.6344, 0.0066], ["Dy", 0.0675, 0.8569, 0.3492], ["O", 0.1877, 0.4866, 0.5473], ["O", 0.558, 0.3477, 0.8622], ["O", 0.3981, 0.6686, 0.4899], ["N", 0.3153, 0.3519, 0.0453], ["Dy", 0.7011, 0.6729, 0.0296], ["O", 0.382, 0.3585, 0.5244], ["O", 0.9557, 0.8241, 0.6765], ["Dy", 0.8883, 0.677, 0.8036], ["O", 0.3473, 0.724, 0.2603], ["O", 0.9543, 0.0589, 0.9624], ["Dy", 0.7287, 0.831, 0.2874], ["O", 0.709, 0.9962, 0.1095], ["O", 0.7797, 0.3141, 0.7847], ["Dy", 0.9283, 0.1757, 0.1201], ["O", 0.4807, 0.0409, 0.2112], ["O", 0.7167, 0.8828, 0.6466], ["N", 0.2498, 0.1701, 0.788], ["Dy", 0.8963, 0.3923, 0.9129], ["Dy", 0.6897, 0.4129, 0.152], ["Dy", 0.0758, 0.1787, 0.875], ["Dy", 0.1411, 0.3664, 0.1387], ["N", 0.4431, 0.9704, 0.4954], ["O", 0.7137, 0.0595, 0.8078], ["O", 0.8149, 0.8364, 0.887], ["O", 0.3687, 0.4939, 0.3063], ["O", 0.6781, 0.7079, 0.4259], ["Dy", 0.7327, 0.5231, 0.4884], ["O", 0.1054, 0.7185, 0.2317], ["O", 0.5828, 0.506, 0.6151], ["N", 0.0294, 0.3048, 0.0089], ["Dy", 0.6442, 0.1363, 0.2705], ["Dy", 0.1428, 0.0502, 0.6154], ["O", 0.8163, 0.6069, 0.6491], ["Dy", 0.9456, 0.6153, 0.2536], ["Dy", 0.6585, 0.1994, 0.9147], ["Dy", 0.1727, 0.1116, 0.3277], ["O", 0.0282, 0.3312, 0.7556], ["Dy", 0.641, 0.0384, 0.537], ["Dy", 0.1331, 0.7565, 0.67], ["O", 0.136, 0.7411, 0.4845], ["Dy", 0.2286, 0.3626, 0.4002], ["O", 0.853, 0.4609, 0.2205], ["N", 0.2407, 0.9087, 0.6961], ["Dy", 0.3837, 0.2885, 0.8796], ["Dy", 0.8234, 0.7694, 0.5413], ["O", 0.5764, 0.5588, 0.1096], ["N", 0.8842, 0.3882, 0.5204], ["N", 0.5574, 0.2916, 0.1944], ["N", 0.7813, 0.5509, 0.9065], ["Dy", 0.6443, 0.8922, 0.8131], ["Dy", 0.3939, 0.5218, 0.6132], ["O", 0.3179, 0.6626, 0.7413], ["Dy", 0.5158, 0.6485, 0.3365], ["N", 0.4795, 0.1096, 0.953], ["Dy", 0.9373, 0.3503, 0.3392], ["O", 0.4685, 0.8792, 0.7664], ["Dy", 0.2256, 0.6229, 0.3691], ["Dy", 0.2108, 0.5451, 0.8573], ["Dy", 0.3896, 0.8312, 0.6067], ["Dy", 0.4088, 0.9119, 0.3194], ["Dy", 0.8729, 0.9801, 0.7437], ["Dy", 0.3968, 0.5079, 0.1152], ["N", 0.3326, 0.22, 0.3178], ["O", 0.0644, 0.0118, 0.4497], ["N", 0.0644, 0.2356, 0.2502], ["Dy", 0.4034, 0.7421, 0.8928], ["Dy", 0.8864, 0.2522, 0.6478], ["O", 0.2276, 0.9359, 0.2639], ["N", 0.1926, 0.204, 0.5172], ["Dy", 0.8697, 0.9161, 0.0598], ["N", 0.8282, 0.7443, 0.1497], ["N", 0.5755, 0.1928, 0.4464], ["O", 0.0018, 0.1036, 0.719], ["O", 0.955, 0.9955, 0.2129], ["Dy", 0.5325, 0.95, 0.0658], ["Dy", 0.8876, 0.0529, 0.3899], ["O", 0.9023, 0.6181, 0.4356], ["O", 0.3436, 0.8861, 0.9926], ["O", 0.6251, 0.4896, 0.3418], ["Dy", 0.6689, 0.4616, 0.7729], ["O", 0.8887, 0.859, 0.3974], ["O", 0.5743, 0.7904, 0.9581], ["Dy", 0.9987, 0.5287, 0.5717], ["Dy", 0.5029, 0.3549, 0.3684], ["O", 0.3173, 0.424, 0.7654], ["N", 0.0978, 0.4799, 0.305], ["O", 0.5521, 0.8121, 0.2366], ["O", 0.8226, 0.2014, 0.2826]]}, "structure_after_r2scan": {"lattice_angstrom": [[11.894, 0.311, 0.123], [0.311, 11.904, 0.258], [0.123, 0.258, 11.603]], "sites_fractional": [["O", 0.7479, 0.27, 0.0247], ["Dy", 0.3768, 0.1604, 0.4753], ["Dy", 0.3434, 0.0005, 0.8446], ["O", 0.8349, 0.1107, 0.5519], ["N", 0.053, 0.5888, 0.8087], ["Dy", 0.2111, 0.3198, 0.6565], ["O", 0.7072, 0.9989, 0.3962], ["Dy", 0.4056, 0.2044, 0.1407], ["Dy", 0.2495, 0.7746, 0.1336], ["N", 0.312, 0.6307, 0.0172], ["Dy", 0.0812, 0.8337, 0.395], ["O", 0.1866, 0.4988, 0.5329], ["O", 0.5531, 0.3274, 0.8645], ["O", 0.4212, 0.66, 0.492], ["N", 0.3046, 0.3584, 0.0329], ["Dy", 0.7076, 0.6617, 0.055], ["O", 0.3742, 0.3549, 0.5333], ["O", 0.9684, 0.8178, 0.6599], ["Dy", 0.8821, 0.6814, 0.8068], ["O", 0.367, 0.7322, 0.2675], ["O", 0.9661, 0.0556, 0.9736], ["Dy", 0.7461, 0.8509, 0.2809], ["O", 0.6836, 0.986, 0.9896], ["O", 0.8069, 0.3377, 0.7731], ["Dy", 0.8975, 0.1799, 0.1033], ["O", 0.4876, 0.043, 0.2157], ["O", 0.7282, 0.8871, 0.6393], ["N", 0.2494, 0.1645, 0.7813], ["Dy", 0.9381, 0.4234, 0.8769], ["Dy", 0.6954, 0.3922, 0.156], ["Dy", 0.0733, 0.1714, 0.8686], ["Dy", 0.1346, 0.3246, 0.1369], ["N", 0.355, 0.976, 0.4901], ["O", 0.7018, 0.0732, 0.7594], ["O", 0.8314, 0.8528, 0.8596], ["O", 0.356, 0.4877, 0.3121], ["O", 0.7068, 0.7007, 0.4162], ["Dy", 0.7261, 0.5245, 0.5152], ["O", 0.1299, 0.7084, 0.2613], ["O", 0.5916, 0.5071, 0.6503], ["N", 0.0177, 0.3009, 0.998], ["Dy", 0.6372, 0.1373, 0.2804], ["Dy", 0.1579, 0.0449, 0.6169], ["O", 0.8342, 0.6156, 0.6419], ["Dy", 0.9647, 0.6174, 0.2533], ["Dy", 0.6478, 0.1685, 0.914], ["Dy", 0.1626, 0.1018, 0.3355], ["O", 0.0388, 0.3375, 0.7344], ["Dy", 0.6611, 0.0645, 0.5614], ["Dy", 0.1396, 0.7453, 0.7024], ["O", 0.2001, 0.7595, 0.5236], ["Dy", 0.2152, 0.3721, 0.3891], ["O", 0.8326, 0.4926, 0.2254], ["N", 0.2321, 0.8949, 0.7339], ["Dy", 0.3814, 0.2756, 0.877], ["Dy", 0.8322, 0.7732, 0.5313], ["O", 0.5767, 0.561, 0.1445], ["N", 0.8883, 0.4079, 0.5092], ["N", 0.5338, 0.3089, 0.1986], ["N", 0.7823, 0.5553, 0.9165], ["Dy", 0.6485, 0.8996, 0.8159], ["Dy", 0.4094, 0.5161, 0.6278], ["O", 0.327, 0.6515, 0.749], ["Dy", 0.5424, 0.6531, 0.3222], ["N", 0.4652, 0.1043, 0.9559], ["Dy", 0.9202, 0.3562, 0.3261], ["O", 0.4729, 0.8819, 0.757], ["Dy", 0.2607, 0.6308, 0.3961], ["Dy", 0.2285, 0.5286, 0.8877], ["Dy", 0.3695, 0.8256, 0.6091], ["Dy", 0.3965, 0.9129, 0.3176], ["Dy", 0.8794, 0.9771, 0.7149], ["Dy", 0.4033, 0.4895, 0.127], ["N", 0.2975, 0.2237, 0.2951], ["O", 0.0591, 0.0045, 0.4614], ["N", 0.0188, 0.1911, 0.2542], ["Dy", 0.4129, 0.7369, 0.8941], ["Dy", 0.903, 0.261, 0.636], ["O", 0.2192, 0.9291, 0.263], ["N", 0.1817, 0.2086, 0.5126], ["Dy", 0.8559, 0.9207, 0.0323], ["N", 0.8424, 0.7566, 0.1408], ["N", 0.5601, 0.1874, 0.4488], ["O", 0.0044, 0.1027, 0.7146], ["O", 0.8165, 0.0206, 0.1917], ["Dy", 0.5245, 0.9374, 0.0651], ["Dy", 0.8902, 0.0604, 0.3747], ["O", 0.9775, 0.661, 0.4411], ["O", 0.3552, 0.8783, 0.002], ["O", 0.6166, 0.4862, 0.3807], ["Dy", 0.6694, 0.4491, 0.8111], ["O", 0.9016, 0.8742, 0.3844], ["O", 0.5837, 0.7735, 0.9544], ["Dy", 0.0025, 0.5296, 0.5767], ["Dy", 0.4988, 0.3619, 0.3815], ["O", 0.3178, 0.42, 0.7663], ["N", 0.0793, 0.4482, 0.2696], ["O", 0.5721, 0.8216, 0.2308], ["O", 0.7821, 0.2494, 0.2668]]}, "run_times": ["r²SCAN and HSE06 on the channel's crystal in our DFT code (4 atoms): 11 s on 16 vCPUs (Intel Xeon).", "melt, quench and vibrations of the glass with PET-MAD, 6 runs (99 atoms): 1,450 to 2,124 s each on 4 vCPUs (AMD EPYC).", "r²SCAN relaxation of the glass in our DFT code, 6 runs (99 atoms): 302 to 860 s each on 16 vCPUs (Intel Xeon).", "levels of the glass in our DFT code, once with HSE06 and twice with dielectric-dependent PBE0, 6 runs (99 atoms): 347 to 723 s each on 16 vCPUs (Intel Xeon).", "melt and quench of the insulator on the channel with PET-MAD, 10 runs (282 atoms): 694 to 2,727 s each on 16 vCPUs (AMD EPYC, Intel Xeon).", "r²SCAN relaxation of the stack in our DFT code, 10 runs (372 atoms): 492 to 1,086 s each on 16 vCPUs (Intel Xeon)."]}